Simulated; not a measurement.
{"material": "amorphous SiO₂/largely crystalline HfO₂ with an oxide layer of 50% Ag and 50% Ge", "family": "dipole layers between amorphous silica and largely crystalline hafnia", "design": {"dopant": "Ag", "codopant": "Ge", "share": 50}, "added_cations_1e14_per_cm2": {"Ag": 3.63, "Ge": 3.63}, "method": "Learned potentials made this structure. NEP89 quenched the two films, and PET-MAD relaxed them, and then, with every mass set to 25 u, melted the middle of the stack at 5000 K, held it at 3200 K for 4.5 ps, cooled it to 1400 K in 9 ps and then to 100 K, and relaxed it. r²SCAN at 500 eV (PAW, Γ point, dipole correction) then relaxed it for up to 12 steps, towards 0.12 eV/Å. Atoms tagged 0 stayed where the potentials put them, and those tagged 2 moved as one body. The undoped stacks' and crystalline oxides' values were calculated beforehand in the DFT code, with the same PAW files. A threshold shift is the vacuum step of a blank, which is the same stack with a layer of HfO₂, less this stack's.", "check_against_measurements": "This method missed its check: for six elements, differences between mean shifts were 0.32 V off, where 0.25 was allowed and predicting no change gives 0.44. That supports a large change's direction, and not its size. The other quantities are unchecked. No measured shift was compared for Ag. No measured shift was compared for Ge.", "limits": "There is no silicon channel, gate metal or fixed charge, and the layer was put at the interface by hand. The potentials have no explicit long-range electrostatics. PET-MAD's energies favour large dipoles more than r²SCAN's do, so it probably exaggerates differences between layers. The slab's free faces can set its gap. The melt's height is fixed by an assumed volume for each oxide, which the added thickness mostly repeats.", "note": "This is one small glass. Its step scatters from glass to glass by 0.6 to 1.2 V, depending on the layer, so only the mean of many is a prediction. A state's shares are as the DFT code divides it among the atoms, and another division would give other shares.", "zero_of_the_shifts": "The blank only adds HfO₂ to HfO₂, which should shift nothing, yet its vacuum step lies 0.26 ± 0.05 V from that of the stack with no layer, for an unknown cause. So the zero of these shifts is unsure by about that much, and those from the blank were mostly more negative than the measured ones.", "threshold_shift_of_all_cells_V": {"mean": -0.768, "standard_error": 0.079, "cells": 123, "mean_from_the_stack_with_no_layer": -0.512}, "r2SCAN": {"vacuum_step_hafnia_less_silica_eV": 0.174, "slab_gap_eV": 2.518, "highest_filled_state_shares": {"Si": 0.0, "O": 0.45, "Hf": 0.03, "Ge": 0.01, "Ag": 0.52}, "lowest_empty_state_shares": {"Si": 0.03, "O": 0.46, "Hf": 0.06, "Ge": 0.03, "Ag": 0.42}, "threshold_shift_V": -2.026, "largest_force_left_eV_per_angstrom": 0.097, "dopants": {"Ag": {"effective_coordination_number": 3.37, "oxygen_bond_angstrom": 2.338, "share_of_its_oxygens_on_Si": 0.23, "share_of_its_oxygens_on_Hf": 0.85}, "Ge": {"effective_coordination_number": 4.18, "oxygen_bond_angstrom": 1.781, "share_of_its_oxygens_on_Si": 0.0, "share_of_its_oxygens_on_Hf": 1.0}}, "Si_O_Si_bridges": 47, "oxygens_on_one_Si": 2, "O_O_bonds": 0}, "structure_from_the_learned_potentials": {"cell_angstrom": [10.5, 10.5, 29.0], "elements": "Si Si Si O O O O O Si O O O O O O O O O Si O Si O O O Si O O O O O Si O Si O O Si Si O Si Si Si O O O Si O O O Si O O Si O Si Si O O O O O O O O Si O O O Si Si O Si Si Hf O O Hf Hf O Hf O O O O O O Hf O Hf O Hf Hf O O Hf Hf O O O O Hf O O Hf O O O O Hf Hf Hf O Hf O O O O O Hf O O O O O Hf O Hf Hf O Hf O O O Hf O Hf O O O O O Hf O O O Ge Ge Ag Ag O Ge O Ag O Ge O O O Ag O O O O", "tags": "101000110010010110110100101010110101100011110110011011010001100101011000122122212221121222221212122211121121112211112121112121221111222221211121111111111111111111", "positions_angstrom": [[5.032, 7.965, 11.372], [5.356, 6.507, 5.942], [5.511, 1.623, 9.255], [4.18, 5.397, 5.781], [1.628, 4.806, 5.709], [1.114, 8.47, 7.876], [4.586, 2.41, 10.326], [7.474, 3.151, 15.509], [8.049, 5.33, 6.154], [6.78, 2.412, 8.607], [8.542, 0.666, 14.855], [6.089, 2.103, 6.09], [2.906, 4.525, 8.005], [0.154, 0.947, 12.47], [0.042, 10.028, 6.077], [8.899, 2.673, 12.899], [5.314, 6.515, 12.091], [6.75, 5.894, 5.349], [2.929, 5.593, 9.192], [5.83, 9.166, 12.111], [1.043, 8.726, 6.284], [5.546, 7.953, 9.842], [2.514, 9.02, 5.725], [9.442, 9.755, 8.41], [0.447, 1.841, 9.561], [4.476, 9.098, 7.628], [3.41, 8.103, 11.274], [7.927, 3.803, 6.662], [2.143, 9.881, 12.502], [8.487, 1.21, 6.859], [0.366, 4.742, 10.431], [1.574, 0.947, 10.33], [0.017, 8.71, 9.034], [0.336, 4.928, 12.036], [3.513, 2.834, 6.068], [1.683, 0.85, 11.957], [9.198, 1.438, 11.903], [0.571, 7.324, 5.623], [4.574, 1.642, 6.441], [4.758, 7.742, 8.462], [4.385, 2.304, 11.918], [9.492, 1.714, 10.311], [6.084, 0.344, 10.083], [2.873, 1.91, 12.372], [0.358, 5.767, 6.062], [0.93, 3.35, 9.85], [0.88, 8.874, 10.42], [5.62, 6.753, 7.525], [9.351, 6.058, 8.588], [1.522, 5.802, 9.969], [9.376, 4.975, 9.801], [4.083, 9.208, 6.047], [4.106, 5.126, 10.21], [1.411, 5.785, 12.924], [9.804, 0.37, 7.281], [9.568, 7.45, 9.349], [4.896, 7.964, 5.323], [0.142, 5.61, 7.683], [4.504, 1.344, 8.046], [5.492, 1.252, 12.492], [2.912, 5.471, 12.467], [0.369, 1.413, 7.986], [4.37, 0.25, 5.624], [4.318, 5.258, 11.799], [9.456, 5.36, 5.327], [1.231, 7.404, 12.649], [3.315, 7.041, 8.628], [1.88, 8.505, 11.645], [6.39, 0.134, 11.669], [8.207, 6.273, 7.474], [3.06, 4.377, 6.382], [7.349, 2.369, 7.071], [6.285, 7.595, 17.165], [9.911, 5.212, 23.621], [6.414, 8.019, 23.676], [7.938, 10.199, 19.469], [1.164, 9.17, 23.245], [9.913, 10.462, 23.622], [8.162, 3.92, 23.25], [6.997, 6.066, 15.977], [1.163, 7.7, 21.855], [1.161, 5.176, 21.663], [2.912, 5.212, 23.617], [2.609, 3.905, 19.805], [7.956, 0.42, 17.6], [2.913, 1.337, 22.146], [2.994, 6.435, 20.088], [8.165, 9.169, 23.25], [6.41, 2.77, 23.677], [6.412, 1.333, 22.152], [1.162, 3.92, 23.245], [8.16, 2.449, 21.863], [10.112, 3.887, 19.589], [2.914, 6.586, 22.147], [8.312, 5.437, 19.456], [4.671, 10.426, 21.664], [6.402, 1.003, 20.016], [2.914, 8.023, 23.672], [4.668, 5.177, 21.665], [4.663, 3.92, 23.247], [3.278, 1.332, 20.049], [4.834, 6.585, 18.12], [1.249, 9.791, 19.409], [8.163, 7.699, 21.861], [1.167, 1.421, 18.872], [1.21, 7.721, 18.95], [8.162, 5.173, 21.667], [10.072, 7.736, 17.708], [1.129, 5.125, 16.358], [1.476, 1.244, 16.727], [4.665, 7.701, 21.859], [9.91, 1.334, 22.15], [1.311, 7.215, 16.381], [0.858, 1.735, 14.939], [9.746, 9.234, 19.183], [6.424, 5.859, 20.044], [8.162, 10.424, 21.667], [4.684, 10.487, 19.458], [6.412, 5.21, 23.624], [4.753, 3.414, 18.54], [10.323, 5.665, 17.8], [10.023, 2.074, 17.081], [1.161, 10.426, 21.663], [9.464, 2.403, 14.91], [9.916, 8.022, 23.673], [2.975, 7.542, 17.812], [4.666, 9.17, 23.247], [1.16, 2.449, 21.856], [1.192, 5.446, 19.538], [9.387, 8.777, 16.167], [3.601, 1.061, 17.633], [9.918, 6.444, 20.13], [6.414, 6.584, 22.151], [4.663, 2.451, 21.857], [9.912, 6.585, 22.148], [6.413, 10.46, 23.626], [2.914, 10.463, 23.615], [8.084, 7.124, 18.197], [2.911, 2.772, 23.671], [6.222, 9.139, 18.824], [4.524, 5.164, 19.537], [3.225, 9.12, 19.286], [9.913, 2.772, 23.674], [9.349, 1.237, 19.953], [10.111, 2.328, 18.84], [8.194, 10.022, 16.082], [6.838, 3.63, 13.431], [2.387, 8.729, 14.943], [7.841, 4.174, 17.977], [7.974, 4.656, 16.289], [4.208, 8.306, 16.416], [6.379, 2.196, 17.511], [1.326, 9.823, 17.372], [3.127, 2.63, 18.669], [1.378, 5.325, 14.424], [4.838, 3.821, 12.426], [7.967, 0.354, 11.949], [4.963, 0.028, 16.3], [2.097, 3.165, 17.143], [2.504, 5.538, 17.817], [6.671, 9.172, 15.87], [9.649, 4.446, 15.609]]}, "structure_after_r2SCAN": {"cell_angstrom": [10.5, 10.5, 29.0], "elements": "Si Si Si O O O O O Si O O O O O O O O O Si O Si O O O Si O O O O O Si O Si O O Si Si O Si Si Si O O O Si O O O Si O O Si O Si Si O O O O O O O O Si O O O Si Si O Si Si Hf O O Hf Hf O Hf O O O O O O Hf O Hf O Hf Hf O O Hf Hf O O O O Hf O O Hf O O O O Hf Hf Hf O Hf O O O O O Hf O O O O O Hf O Hf Hf O Hf O O O Hf O Hf O O O O O Hf O O O Ge Ge Ag Ag O Ge O Ag O Ge O O O Ag O O O O", "tags": "101000110010010110110100101010110101100011110110011011010001100101011000122122212221121222221212122211121121112211112121112121221111222221211121111111111111111111", "positions_angstrom": [[4.99, 7.992, 11.402], [5.356, 6.507, 5.942], [5.504, 1.634, 9.27], [4.18, 5.397, 5.781], [1.628, 4.806, 5.709], [1.114, 8.47, 7.876], [4.595, 2.453, 10.329], [6.815, 3.753, 15.358], [8.049, 5.33, 6.154], [6.78, 2.412, 8.607], [7.81, 1.227, 14.882], [6.089, 2.103, 6.09], [2.906, 4.525, 8.005], [0.107, 1.109, 12.498], [0.042, 10.028, 6.077], [8.754, 2.84, 12.826], [5.214, 6.534, 12.129], [6.75, 5.894, 5.349], [2.876, 5.605, 9.198], [5.837, 9.179, 12.108], [1.043, 8.726, 6.284], [5.505, 7.936, 9.864], [2.514, 9.02, 5.725], [9.442, 9.755, 8.41], [0.404, 1.86, 9.566], [4.476, 9.098, 7.628], [3.373, 8.19, 11.312], [7.927, 3.803, 6.662], [2.004, 9.937, 12.526], [8.487, 1.21, 6.859], [0.338, 4.753, 10.442], [1.525, 0.966, 10.333], [0.017, 8.71, 9.034], [0.316, 4.932, 12.04], [3.513, 2.834, 6.068], [1.612, 0.917, 11.961], [9.137, 1.558, 11.932], [0.571, 7.324, 5.623], [4.574, 1.642, 6.441], [4.758, 7.742, 8.462], [4.352, 2.336, 11.924], [9.45, 1.752, 10.316], [6.068, 0.362, 10.103], [2.832, 1.94, 12.357], [0.358, 5.767, 6.062], [0.899, 3.371, 9.835], [0.869, 8.917, 10.398], [5.62, 6.753, 7.525], [9.351, 6.058, 8.588], [1.454, 5.833, 9.937], [9.346, 4.981, 9.8], [4.083, 9.208, 6.047], [3.946, 5.14, 10.316], [1.274, 5.863, 12.992], [9.804, 0.37, 7.281], [9.567, 7.452, 9.339], [4.896, 7.964, 5.323], [0.142, 5.61, 7.683], [4.504, 1.344, 8.046], [5.437, 1.271, 12.491], [2.819, 5.523, 12.687], [0.369, 1.413, 7.986], [4.37, 0.25, 5.624], [4.169, 5.296, 11.905], [9.456, 5.36, 5.327], [1.122, 7.446, 12.58], [3.315, 7.041, 8.628], [1.828, 8.56, 11.656], [6.371, 0.169, 11.702], [8.207, 6.273, 7.474], [3.06, 4.377, 6.382], [7.349, 2.369, 7.071], [5.539, 8.154, 17.197], [9.131, 5.777, 23.662], [5.635, 8.584, 23.717], [7.171, 10.77, 19.51], [0.385, 9.735, 23.286], [9.133, 11.027, 23.663], [7.382, 4.484, 23.29], [6.313, 6.653, 15.994], [0.383, 8.265, 21.895], [0.382, 5.741, 21.704], [2.132, 5.777, 23.657], [1.882, 4.477, 19.865], [7.183, 0.99, 17.632], [2.133, 1.901, 22.187], [2.23, 7.002, 20.133], [7.385, 9.734, 23.29], [5.63, 3.334, 23.718], [5.632, 1.898, 22.192], [0.382, 4.485, 23.285], [7.381, 3.013, 21.904], [9.374, 4.423, 19.592], [2.134, 7.151, 22.187], [7.542, 5.993, 19.46], [3.891, 10.99, 21.705], [5.618, 1.557, 20.062], [2.134, 8.587, 23.713], [3.888, 5.741, 21.706], [3.883, 4.485, 23.288], [2.505, 1.905, 20.077], [4.082, 7.175, 18.162], [0.488, 10.291, 19.511], [7.384, 8.264, 21.901], [0.315, 1.836, 18.942], [0.439, 8.237, 18.99], [7.382, 5.738, 21.707], [9.322, 8.286, 17.741], [0.438, 5.676, 16.407], [0.794, 1.718, 16.85], [3.886, 8.265, 21.899], [9.131, 1.899, 22.19], [0.569, 7.731, 16.369], [0.21, 2.116, 15.03], [8.989, 9.808, 19.216], [5.665, 6.42, 20.066], [7.382, 10.989, 21.708], [3.919, 11.035, 19.524], [5.632, 5.775, 23.664], [4.041, 3.997, 18.578], [9.579, 6.219, 17.82], [9.288, 2.604, 17.094], [0.381, 10.99, 21.703], [8.861, 2.884, 14.999], [9.136, 8.586, 23.713], [2.227, 8.129, 17.869], [3.887, 9.735, 23.288], [0.381, 3.014, 21.896], [0.427, 5.995, 19.578], [8.665, 9.389, 16.235], [2.868, 1.623, 17.682], [9.131, 6.983, 20.162], [5.634, 7.148, 22.191], [3.884, 3.015, 21.898], [9.132, 7.15, 22.189], [5.634, 11.025, 23.666], [2.134, 11.027, 23.656], [7.33, 7.705, 18.239], [2.131, 3.337, 23.711], [5.448, 9.714, 18.847], [3.76, 5.751, 19.578], [2.472, 9.654, 19.382], [9.133, 3.336, 23.715], [8.477, 1.853, 19.97], [9.342, 2.858, 18.859], [7.439, 10.597, 16.121], [6.883, 4.03, 13.11], [1.693, 9.261, 14.999], [7.118, 4.759, 17.923], [7.284, 5.217, 16.224], [3.466, 8.882, 16.469], [5.669, 2.796, 17.515], [0.695, 10.278, 17.445], [2.432, 3.216, 18.727], [0.996, 5.571, 14.502], [4.72, 3.851, 12.46], [7.942, 0.426, 11.984], [4.228, 0.612, 16.311], [1.312, 3.685, 17.285], [1.771, 6.104, 17.87], [5.929, 9.728, 15.895], [9.002, 4.998, 15.582]]}, "run_times": ["melt and quench of 2 cells with the learned potential PET-MAD, 64 runs (162 atoms): 2,078 to 6,622 s each on 4 vCPUs (AMD EPYC, Intel Xeon).", "r²SCAN relaxation, 127 runs (162 atoms): 109 to 910 s each on 16 vCPUs (AMD EPYC, Intel Xeon).", "HSE06 single point, 3 runs (162 atoms): 580 to 706 s each on 16 vCPUs (AMD EPYC)."]}